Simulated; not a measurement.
{"formula": "CsRbTc2O8", "space_group": "R-3m", "property": "electric field gradients and quadrupole couplings", "method": {"name": "r²SCAN", "program": "dft", "known_error": "In our tests on 74 crystals, 83 quadrupole couplings of various elements lay typically 10% from the measured ones, and within 25% four times in five, though small ones can be far off."}, "notes": ["The gradients are for atoms at rest. Vzz is the tensor's principal value of largest size. A coupling is the size of eQVzz/h, for the isotope's tabulated quadrupole moment Q (Stone, IAEA, INDC(NDS)-0833, 2021). A site's number counts its element's sites in the structure's order.", "The remaining notes are on the crystal's structure and ground state.", "The gap in r²SCAN is typically 20 to 30% too narrow, by our tests."], "values": {"sites": {"Cs": {"Vzz_1e21_V_per_m2": 1.03, "asymmetry": 0.0, "isotope": "133Cs", "quadrupole_coupling_size_MHz": 0.086, "highest_NQR_line_MHz": 0.018}, "Rb": {"Vzz_1e21_V_per_m2": -7.7, "asymmetry": 0.0, "Vzz_axis": "along c", "isotope": "87Rb", "quadrupole_coupling_size_MHz": 24.8, "highest_NQR_line_MHz": 12.4}, "Tc": {"Vzz_1e21_V_per_m2": -0.38, "asymmetry": 0.0, "isotope": "99Tc", "quadrupole_coupling_size_MHz": 1.2, "highest_NQR_line_MHz": 0.199}, "O1": {"Vzz_1e21_V_per_m2": 3.1, "asymmetry": 0.0, "isotope": "17O", "quadrupole_coupling_size_MHz": 1.92, "highest_NQR_line_MHz": 0.576}, "O2": {"Vzz_1e21_V_per_m2": 3.14, "asymmetry": 0.03, "isotope": "17O", "quadrupole_coupling_size_MHz": 1.94, "highest_NQR_line_MHz": 0.582}}}, "structure": {"cell": {"a": 6.15, "c": 21.736}, "sites": [["Cs", "3a", 0, 0, 0], ["Rb", "3b", 0, 0, 0.5], ["Tc", "6c", 0, 0, 0.2362], ["O", "6c", 0, 0, 0.1569], ["O", "18h", 0.1514, 0.8486, 0.2626]], "relaxed_in": "r²SCAN", "starting_structure": "a calculated one from the Alexandria database"}, "ground_state": {"method": "r²SCAN", "program": "dft", "energy_above_hull_meV_per_atom": 19, "magnetic_order": "none"}, "notes_on_the_results": {"notes": ["The remaining notes are on the crystal's structure and ground state.", "The crystal's relaxation began in space group C2/m with 12 atoms in the primitive cell, and ended within 0.03 Å of the higher symmetry of space group R-3m."]}, "run_times": {"this_property": ["r²SCAN single point with electric field gradients (12 atoms, 180 k-points): 22 s on 4 vCPUs (Intel Xeon)."]}}